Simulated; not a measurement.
{"formula": "Ba2Au4Zn3In", "space_group": "P-4m2", "property": "relaxed structure and formation energy", "method": {"name": "r²SCAN", "program": "dft", "known_error": "On alloys and other crystals with few anions or none in our tests, it missed measured formation enthalpies by 0.05 eV per atom and volumes by 1.5% on average. Its competing phases and elements may have used any of our builds. Put on one zero, their energies agreed within 0.13 meV per atom in nine of ten, but about one magnetic run in fifty ended in another state."}, "notes": ["A learned potential took the relaxation's first steps, and DFT finished it. No distortion of lower symmetry was looked for, except any that an order of spins or orbitals brings, so the crystal may be unstable against one.", "The values with spin–orbit coupling rest on a further run, with no atom moved. All the others leave it out.", "The hull is built from a list of measured and predicted phases of these elements, in the same method. Most of those were relaxed by a learned potential and then loosely by DFT, which in a few left the potential's cell as it was.", "In our tests the cohesive energies of 22 transition metals missed by 0.4 eV per atom on average, and a compound carries its elements' errors in proportion.", "The states at the Fermi level are averaged over about 0.1 eV.", "A label such as Au1 counts that element's sites, in the structure's order.", "The formation energy is relative to bcc Ba, fcc Au, hcp Zn and tetragonal In.", "Our list of phases has no other structure of this formula, so none was compared."], "structure": {"cell": {"a": 4.756, "c": 10.43}, "sites": [["Ba", "2g", 0, 0.5, 0.2373], ["Au", "1a", 0, 0, 0], ["Au", "1b", 0.5, 0.5, 0], ["Au", "2g", 0, 0.5, 0.6353], ["Zn", "1c", 0.5, 0.5, 0.5], ["Zn", "2g", 0, 0.5, 0.8864], ["In", "1d", 0, 0, 0.5]], "relaxed_in": "r²SCAN", "before_relaxation": {"source": "a calculated one from the Alexandria database", "space_group": "P-4m2", "cell": {"a": 4.803, "c": 10.603}, "sites": [["Ba", "2g", 0, 0.5, 0.2373], ["Au", "1a", 0, 0, 0], ["Au", "1b", 0.5, 0.5, 0], ["Au", "2g", 0, 0.5, 0.6354], ["Zn", "1c", 0.5, 0.5, 0.5], ["Zn", "2g", 0, 0.5, 0.8853], ["In", "1d", 0, 0, 0.5]]}}, "values": {"formation_energy_eV_per_atom": -0.564, "energy_above_hull_meV_per_atom": 21, "cohesive_energy_eV_per_atom": 3.02, "band_gap_eV": 0.0, "states_at_fermi_level_per_eV_per_atom": 0.45, "unenhanced_sommerfeld_coefficient_mJ_per_K2_per_mol_of_atoms": 1.05, "density_g_per_cm3": 9.67, "volume_Å3_per_atom": 23.59, "magnetic_order": "none", "formation_energy_with_spin_orbit_eV_per_atom": -0.57, "band_gap_with_spin_orbit_eV": 0.0, "states_at_fermi_level_with_spin_orbit_per_eV_per_atom": 0.44, "dimensions_of_bonding": 3, "is_polar": false, "nearest_neighbours_Å": {"Au–Zn": 2.62, "Au–In": 2.76, "Ba–Au": 3.43}, "neighbours": {"Ba": "8 Au (4 at 3.43 and 4 at 3.62 Å), 7 Zn (4 at 3.60, 2 at 3.63 and 1 at 3.66 Å) and 2 In at 3.63 Å", "Au1 and Au2": "4 Zn at 2.66 Å, 4 Au at 3.36 Å and 4 Ba at 3.43 Å", "Au3": "3 Zn (1 at 2.62 and 2 at 2.76 Å), 2 In at 2.76 Å and 4 Ba at 3.62 Å", "Zn1": "4 Au at 2.76 Å, 4 In at 3.36 Å and 4 Ba at 3.63 Å [distorted cuboctahedron]", "Zn2": "5 Au (1 at 2.62 and 4 at 2.66 Å) and 5 Ba (4 at 3.60 and 1 at 3.66 Å)", "In": "4 Au at 2.76 Å, 4 Zn at 3.36 Å and 4 Ba at 3.63 Å"}, "lowest_mixture_of_other_formulas": [{"formula": "Ba2Au5Zn5", "space_group": "Amm2", "share_of_atoms": 0.72, "formation_energy_eV_per_atom": -0.537, "structure_is_by_analogy": true}, {"formula": "BaAu2", "space_group": "P6/mmm", "share_of_atoms": 0.12, "formation_energy_eV_per_atom": -0.816, "structure_is_from": "the Materials Project"}, {"formula": "BaAuIn3", "space_group": "I4mm", "share_of_atoms": 0.1, "formation_energy_eV_per_atom": -0.616, "structure_is_by_analogy": true}, {"formula": "BaIn2", "space_group": "Imma", "share_of_atoms": 0.06, "formation_energy_eV_per_atom": -0.655, "structure_is_from": "the Materials Project"}], "energy_above_that_mixture_meV_per_atom": 21}, "notes_on_the_results": {"notes": ["No lower state came from starting with parallel spins."]}, "run_times": {"relaxation_and_ground_state": ["The learned potential PET-MAD, first guess at the structure, which DFT may not use (10 atoms): 11 s on 4 vCPUs (Intel Xeon).", "r²SCAN single point, 5 runs (10 atoms): from 13 s (128 k-points, light settings) to 29 s (384 k-points) on 4 vCPUs (AMD EPYC), summing to 1.8 min.", "r²SCAN relaxation, 2 runs (10 atoms, 5 steps): 13 s (192 k-points) and 17 s (384 k-points) on 16 vCPUs (AMD EPYC).", "r²SCAN single point with band energies (10 atoms, 192 k-points, bands at 121 k-points): 24 s on 16 vCPUs (AMD EPYC).", "r²SCAN single point with density of states (10 atoms, 72 k-points, 576-point k-mesh for the density of states): 29 s on 4 vCPUs (AMD EPYC).", "r²SCAN+SOC single point with density of states (10 atoms, 72 k-points, 576-point k-mesh for the density of states): 36 s on 16 vCPUs (AMD EPYC).", "Together these used 34 vCPU-minutes."]}}